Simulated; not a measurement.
{"material": "amorphous Hf₅₈Al₁₇Sc₁₅Mg₁₀ oxide", "family": "amorphous high-κ oxides", "design": {"base": "Hf", "second": "Mg", "second_percent": 10, "third": "Al", "third_percent": 17, "fourth": "Sc", "fourth_percent": 15, "nitrogen": 0}, "nominal_atomic_percent": {"Al": 6.2, "Hf": 21.17, "Mg": 3.65, "O": 63.5, "Sc": 5.47}, "method": "One cell of this glass, which learned potentials quenched from the melt and DFT then relaxed. One cell's values scatter about the glass's. Springs kept the hot anions from pairing. So fast a quench leaves more disorder than a real glass has, and the composition may really crystallise or unmix. VASP then calculated the cells in r²SCAN+rVV10 at one k-point, without spin. A cell counts as relaxed if no force is over 0.15 eV/Å. A learned potential proposes how the ions follow a strain or a field, and directions in which it slides are pinned. That can leave one cell's modulus a fifth too high. The moduli are Voigt's averages, an upper bound. Neighbours are counted within 1.32 times the cation's usual distance to its three nearest anions, and their means are over the cations. The mean bond length averages each kind of bond's median. The formation energy is from the elements' crystals and molecules, whose runs had their own cutoff and k-meshes, with no correction. The electrons' responses are plain r²SCAN's. The spectrum is of independent electrons on a finer mesh, with the empty bands raised by HSE06's shift. Tauc's line is fitted where α is 30,000 to 200,000 per cm, and no gap is given where it ends well below the cells' lowest transitions. The index is at 633 nm, from ε∞ in a finite field, with that spectrum's dispersion.", "check_against_measurements": {"summary": "Against measurements on dense films and bulk glasses of oxides and oxynitrides, this method's mean error, and its root-mean-square error in a change, were: density 1% low and 5% (45 cases); Young's modulus 18% low and 21% (29 cases); index 1% high and 3% (34 cases); dielectric constant κ 3% low and 37% (76 cases); Tauc gap 13% low and 23% (31 cases, and 1 with no value). Over amorphous materials of all sorts, they were 1% high and 2% for 50 bond lengths, and 1% high and 13% for 53 coordination numbers. No formation energy or thermal conductivity was compared.", "properties": {"density": {"bar": "met", "least_change_taken_as_resolved": "12%"}, "Young's modulus": {"bar": "missed, with an error in a change of 21% (23% among films), against a bar of 11% and 64% for predicting no change", "least_change_taken_as_resolved": "26%"}, "refractive index": {"bar": "missed, with an error in a change of 4.1% among films, against a bar of 3.5% and 19% for predicting no change", "least_change_taken_as_resolved": "7%"}, "dielectric constant κ": {"bar": "missed, with an error in a change of 37% (45% among films), against a bar of 15% and 90% for predicting no change", "least_change_taken_as_resolved": "57%"}, "Tauc gap": {"bar": "missed, with an error in a change of 23%, against a bar of 9% and 39% for predicting no change", "least_change_taken_as_resolved": "26%"}, "mean bond length": {"bar": "missed, with an error in a change of 2.7% among films, against a bar of 2% and 22% for predicting no change", "least_change_taken_as_resolved": "4%"}, "mean coordination number": {"bar": "missed, with an error in a change of 13% (15% among films), against a bar of 10% and 69% for predicting no change", "least_change_taken_as_resolved": "17%"}}}, "atoms_in_the_cell": {"Al": 6, "Hf": 22, "Mg": 4, "O": 66, "Sc": 6}, "density_g_per_cm3": 7.479, "youngs_modulus_gpa": 170.658, "mean_coordination": 6.0, "mean_bond_length_angstrom": 2.075, "formation_energy_ev_per_atom": -3.616, "bulk_modulus_gpa": 143.078, "shear_modulus_gpa": 65.577, "failures": [], "structure_from_the_learned_potential": {"cubic_cell_side_angstrom": 10.725, "positions_angstrom": {"Al": [[8.9, 8.19, 10.631], [8.788, 1.945, 6.051], [3.5, 3.587, 2.247], [10.376, 0.114, 10.019], [5.696, 4.196, 5.214], [6.349, 8.832, 5.408]], "Hf": [[3.706, 6.884, 3.982], [1.216, 5.453, 2.162], [5.996, 8.915, 2.213], [9.155, 1.632, 1.446], [0.036, 5.725, 8.702], [9.154, 5.181, 0.871], [0.625, 10.538, 4.048], [8.175, 6.239, 6.86], [6.08, 1.986, 2.488], [0.45, 7.163, 5.574], [2.942, 10.571, 9.41], [8.413, 2.826, 8.912], [8.046, 9.982, 7.563], [4.771, 2.441, 10.162], [3.175, 9.056, 6.579], [8.445, 4.084, 3.875], [3.262, 1.86, 5.131], [3.009, 5.583, 9.931], [3.14, 10.519, 2.027], [8.265, 10.652, 4.101], [1.128, 2.889, 10.533], [0.609, 3.319, 6.582]], "Mg": [[0.95, 8.34, 1.059], [3.818, 7.915, 0.69], [6.923, 10.568, 10.405], [6.027, 5.192, 9.31]], "O": [[2.263, 6.746, 0.853], [3.04, 3.583, 10.226], [2.385, 0.778, 3.613], [7.571, 8.254, 6.533], [3.339, 5.242, 2.777], [9.369, 6.474, 4.879], [1.51, 6.682, 3.808], [1.213, 1.419, 5.772], [6.325, 10.412, 8.458], [3.878, 0.21, 6.1], [10.347, 6.849, 1.802], [4.767, 6.551, 10.372], [3.312, 1.128, 0.439], [7.259, 5.222, 0.195], [8.953, 4.661, 8.082], [10.167, 4.334, 2.593], [7.652, 0.343, 2.173], [4.192, 4.999, 8.35], [5.501, 6.955, 2.739], [0.792, 5.358, 6.486], [1.165, 0.984, 9.221], [1.856, 9.71, 7.964], [4.72, 8.352, 5.255], [7.863, 8.229, 1.38], [5.1, 2.673, 5.909], [9.956, 2.1, 7.568], [6.685, 6.542, 8.148], [6.427, 3.222, 9.185], [1.349, 9.58, 2.509], [4.491, 5.486, 5.284], [8.659, 0.939, 10.212], [7.731, 1.972, 4.492], [2.546, 3.55, 5.968], [2.591, 9.378, 0.233], [4.15, 8.911, 8.327], [0.246, 1.234, 0.706], [0.684, 4.972, 0.029], [0.914, 3.795, 8.563], [9.375, 0.206, 5.874], [2.624, 7.195, 5.956], [3.85, 8.631, 2.544], [4.176, 2.463, 3.387], [4.196, 1.281, 8.632], [1.911, 6.473, 8.587], [9.486, 6.597, 10.082], [1.109, 9.266, 5.628], [8.019, 5.703, 2.621], [9.74, 9.2, 3.871], [6.053, 1.403, 0.529], [9.989, 7.153, 7.371], [9.819, 10.177, 8.419], [9.533, 3.299, 10.631], [6.257, 3.973, 3.541], [7.321, 4.816, 5.658], [9.923, 1.029, 3.261], [7.807, 8.841, 9.425], [7.912, 3.074, 2.044], [5.486, 9.154, 0.268], [10.255, 9.289, 0.131], [1.828, 3.429, 1.767], [7.603, 1.641, 7.37], [9.709, 3.354, 5.349], [7.209, 8.809, 3.876], [6.736, 10.509, 5.754], [4.996, 3.586, 1.261], [5.156, 0.069, 2.746]], "Sc": [[3.051, 5.355, 6.81], [5.85, 8.159, 9.138], [6.156, 5.287, 1.862], [5.591, 1.078, 7.079], [0.444, 0.178, 7.214], [8.9, 7.532, 3.098]]}}, "structure_relaxed_by_dft": {"cubic_cell_side_angstrom": 10.696, "positions_angstrom": {"Al": [[8.871, 8.17, 10.606], [8.772, 1.939, 6.035], [3.487, 3.576, 2.224], [10.367, 0.105, 9.997], [5.673, 4.194, 5.186], [6.329, 8.801, 5.406]], "Hf": [[3.674, 6.881, 3.968], [1.206, 5.427, 2.164], [5.978, 8.905, 2.215], [9.119, 1.603, 1.437], [0.042, 5.728, 8.668], [9.13, 5.16, 0.862], [0.614, 10.537, 4.059], [8.16, 6.219, 6.833], [6.06, 1.984, 2.475], [0.437, 7.175, 5.552], [2.963, 10.51, 9.391], [8.402, 2.802, 8.893], [8.036, 9.962, 7.55], [4.754, 2.441, 10.117], [3.152, 9.035, 6.556], [8.425, 4.075, 3.867], [3.251, 1.866, 5.106], [2.99, 5.565, 9.904], [3.112, 10.497, 2.027], [8.236, 10.607, 4.103], [1.114, 2.875, 10.496], [0.61, 3.331, 6.562]], "Mg": [[0.946, 8.313, 1.082], [3.812, 7.88, 0.714], [6.895, 10.541, 10.37], [6.012, 5.167, 9.266]], "O": [[2.26, 6.719, 0.863], [3.028, 3.568, 10.215], [2.353, 0.817, 3.586], [7.565, 8.233, 6.516], [3.313, 5.219, 2.784], [9.334, 6.428, 4.865], [1.491, 6.679, 3.793], [1.218, 1.425, 5.76], [6.296, 10.377, 8.431], [3.869, 0.207, 6.067], [10.317, 6.83, 1.797], [4.758, 6.531, 10.341], [3.332, 1.111, 0.428], [7.245, 5.182, 0.169], [8.949, 4.652, 8.058], [10.135, 4.315, 2.586], [7.62, 0.302, 2.163], [4.181, 4.953, 8.34], [5.474, 6.942, 2.717], [0.779, 5.359, 6.469], [1.178, 0.983, 9.203], [1.845, 9.668, 7.963], [4.703, 8.32, 5.25], [7.83, 8.193, 1.372], [5.079, 2.677, 5.888], [9.935, 2.102, 7.556], [6.665, 6.525, 8.115], [6.414, 3.195, 9.128], [1.336, 9.555, 2.528], [4.482, 5.487, 5.268], [8.632, 0.936, 10.156], [7.712, 1.958, 4.489], [2.53, 3.569, 5.907], [2.569, 9.337, 0.251], [4.139, 8.897, 8.307], [0.252, 1.218, 0.711], [0.676, 4.967, 0.016], [0.943, 3.797, 8.535], [9.375, 0.212, 5.856], [2.598, 7.176, 5.932], [3.824, 8.615, 2.566], [4.175, 2.464, 3.367], [4.178, 1.272, 8.592], [1.92, 6.474, 8.552], [9.458, 6.59, 10.05], [1.128, 9.258, 5.626], [7.991, 5.683, 2.601], [9.723, 9.148, 3.908], [6.047, 1.404, 0.515], [9.966, 7.16, 7.344], [9.812, 10.143, 8.402], [9.523, 3.275, 10.603], [6.24, 3.966, 3.52], [7.296, 4.795, 5.645], [9.872, 1.013, 3.248], [7.785, 8.825, 9.401], [7.902, 3.051, 2.043], [5.452, 9.139, 0.268], [10.218, 9.267, 0.157], [1.812, 3.412, 1.757], [7.593, 1.61, 7.35], [9.681, 3.344, 5.339], [7.186, 8.766, 3.873], [6.723, 10.478, 5.738], [4.984, 3.582, 1.242], [5.123, 0.079, 2.744]], "Sc": [[3.046, 5.345, 6.786], [5.835, 8.138, 9.109], [6.133, 5.284, 1.841], [5.572, 1.079, 7.053], [0.461, 0.192, 7.211], [8.867, 7.501, 3.091]]}}, "run_times": ["melt and quench on the learned potential PET-MAD-S 1.6 (with VASP's single points, to correct its pressure), 6 runs (99 to 104 atoms): 6,159 to 8,494 s each on 4 vCPUs (AMD EPYC).", "r²SCAN+rVV10 relaxation in VASP, 6 runs (99 to 104 atoms): 319 to 864 s each on 16 vCPUs (AMD EPYC, Intel Xeon).", "r²SCAN response to a field in VASP, 4 runs (99 to 104 atoms): 1,810 to 2,814 s each on 16 vCPUs (AMD EPYC).", "r²SCAN+rVV10 force constants in VASP, 4 runs (99 to 104 atoms): 780 to 972 s each on 16 vCPUs (AMD EPYC).", "r²SCAN+rVV10 elastic constants in VASP, with no result: 1,276 s on 16 vCPUs (Intel Xeon).", "HSE06 levels in VASP, 4 runs (99 to 104 atoms): 281 to 339 s each on 16 vCPUs (AMD EPYC, Intel Xeon).", "r²SCAN optical spectrum in VASP, 4 runs (99 to 104 atoms): 673 to 1,054 s each on 16 vCPUs (AMD EPYC, Intel Xeon).", "r²SCAN+rVV10 elastic constants in VASP, 5 runs (99 to 104 atoms): 1,429 to 4,394 s each on 16 vCPUs (AMD EPYC, Intel Xeon)."]}